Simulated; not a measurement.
{"formula": "KHCO3", "space_group": "P2_1/c", "property": "refractive index and optical absorption", "method": {"name": "r²SCAN+rVV10 by independent particles, moved to HSE06's gap, without excitons, local fields, phonons or spin–orbit coupling", "program": "dft", "known_error": "In our tests on 54 crystals with direct gaps over 1.2 eV, it missed the refractive index measured below the gap by 3% on average, while Abbe numbers were about a quarter too high, and absorption near the edge was often only half the measured."}, "notes": ["Local fields would lower the index and the absorption most for light polarised perpendicular to its layers. In our tests on four layered semiconductors, that index less the one within the layers was 0.2 to 0.6 too high, so a large birefringence may be half the real one, and a small one many times too small or of the wrong sign.", "The onsets share the error of HSE06's gap. In our tests on 19 crystals other than halides to which it gave over 6 eV, HSE06 missed the measured gap, mostly an edge of absorption, by 0.65 eV on average, and was usually too narrow.", "The remaining notes are on the crystal's structure and ground state.", "The gap in r²SCAN+rVV10 is typically 20 to 30% too narrow, by our tests."], "structure": {"cell": {"a": 3.62, "b": 5.572, "c": 14.984, "beta": 105.48}, "sites": [["K", "4e", 0.0364, 0.0363, 0.166], ["H", "4e", 0.4818, 0.6948, 0.014], ["C", "4e", 0.3761, 0.5266, 0.1182], ["O", "4e", 0.2816, 0.5473, 0.1923], ["O", "4e", 0.4213, 0.7328, 0.0748], ["O", "4e", 0.4321, 0.1703, 0.5816]], "relaxed_in": "r²SCAN+rVV10", "starting_structure": "a measured one, of the deuterated compound, from the Crystallography Open Database"}, "values": {"refractive_index_at_long_wavelengths": 1.52, "electronic_permittivity": 2.32, "refractive_index_at_589_nm": 1.53, "refractive_index_at_589_nm_by_polarisation": {"at 32° from a": 1.41, "along b": 1.55, "at 17° from c": 1.63}, "birefringence_at_long_wavelengths": 0.206, "birefringence_at_589_nm": 0.214, "abbe_number": 75, "onset_of_direct_absorption_at_1_per_μm_eV": 8.0, "onset_above_band_gap_eV": 0.79, "onset_of_direct_absorption_at_10_per_μm_eV": 8.58, "direct_absorption_at_589_nm_per_μm": 0, "efficiency_of_an_ideal_solar_cell_0.5_μm_thick_by_direct_absorption_percent": 0.0}, "measured": ["The measured refractive index is 1.482, for light polarised along b (quoted by Fleischer et al., U.S. Geological Survey Bulletin 1627, 1984). In this crystal's measurements, a, b and c should be those of about 3.71, 5.63 and 15.14 Å. They haven't been renamed to suit the calculated cell, which may name its axes otherwise, as may the papers.", "An index that is measured with visible or near-infrared light lies above its long-wavelength limit, and the more so the nearer the light is to the gap.", "Measured: refractive index 1.482 (monoclinic, at 589 nm)."], "ground_state": {"method": "r²SCAN+rVV10", "program": "dft", "energy_above_hull_meV_per_atom": 0, "magnetic_order": "none"}, "notes_on_the_results": {"notes": ["Every transition is moved up by 1.34 eV, which makes the least direct gap 7.20 eV, as in HSE06. That is also its band gap.", "The transition across r²SCAN+rVV10's least direct gap, at Γ, is forbidden or nearly so: its Kane energy 2|p|²/m is under 0.01 eV. The first transition at that point whose mean Kane energy is 1 eV or more lies 1.20 eV higher.", "Direct absorption that is under 1 per μm, but can still matter in a thick piece, begins at the least direct gap of 7.20 eV.", "Some polarisation reaches 1 per μm at 7.83 eV, and at 8.53 eV all of them do, a spread of 0.70 eV. The first polarisation lies along b and the last at 38° from a, 90° apart. In between, the strongest absorption falls back to 1.3 per μm, at 7.99 eV.", "Up to 14 eV, the mean ε₂, smoothed, has a peak of 3.2 at 8.9 eV.", "The remaining notes are on the crystal's structure and ground state.", "Its volume ends 5% smaller than in the measured structure from which it began. The calculation leaves out thermal and zero-point expansion."]}, "run_times": {"this_property": ["HSE06 single point with band energies (24 atoms, 20 k-points, bands at 6 k-points): 14 s on 16 vCPUs (AMD EPYC).", "r²SCAN+rVV10 single point with independent-particle optics, 2 runs (24 atoms, 60 k-points): 12 s (1 k-point for the optics, 47 empty bands) and 2.8 min (70 empty bands) on 16 vCPUs (AMD EPYC).", "Together these used 52 vCPU-minutes."]}}